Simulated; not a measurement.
{"formula": "C6H6CrN4S2", "space_group": "P2_12_12_1", "property": "orbital make-up of the electronic states", "method": {"name": "r²SCAN+rVV10, with Löwdin's projections of the states", "program": "our DFT code", "known_error": "In our tests on 61 crystals, our DFT code and VASP agreed within 0.05 eV on a centre and 1 point on a share nine times in ten, but another choice of orbitals often changes a share by 10 to 60% of itself, and typically moves a centre by 0.1 eV, or by 0.3 for an early metal's d and 0.7 for a metal's p."}, "notes": ["Our DFT code projects the states on free atoms' orbitals, made orthogonal by Löwdin's method, and our own script averages over energy, so counts and shares are approximate.", "A shell's centre is the mean energy of the middle 80% of its filled states, over all its element's atoms, and its marks are the means around their 10% and 90% points. Its count includes its share of the bonds, so a formally empty shell has one too.", "What a shell has below the lowest energy that is counted, as in the 2s bands of N, O and F, is left out, so its count can be short.", "Energies are from the valence-band top, and states are counted down to −12 eV. A shell may have gaps between its marks, so its centre is a mean and needn't be a level. Weight in a distant band can pull a mark far out, and the centre too.", "The shares of the highest filled and the lowest empty state are means over any states that are degenerate with them. Those within 0.3 eV can differ, since a flatter band nearby can outweigh that state.", "The rest of the states lies in shells that aren't named, such as most elements' outer s, or in no orbital, as between the atoms. Most metals' empty p shells aren't projected on, so their neighbours' counts and shares take in part of that weight.", "The remaining notes are on the crystal's structure and ground state.", "Without a U, the gap in r²SCAN+rVV10 of a compound with moments on an open d shell can be several times too narrow.", "r²SCAN+rVV10 can choose the wrong magnetic order, or give one to a crystal that really has none."], "structure": {"cell": {"a": 8.84, "b": 8.933, "c": 12.317}, "sites": [["Cr", "4a", 0.0959, 0.1535, 0.125], ["C", "4a", 0.0506, 0.3314, 0.366], ["C", "4a", 0.0683, 0.5688, 0.8793], ["C", "4a", 0.077, 0.9965, 0.6225], ["C", "4a", 0.2024, 0.3679, 0.6328], ["C", "4a", 0.2305, 0.7958, 0.3823], ["C", "4a", 0.2388, 0.4824, 0.126], ["N", "4a", 0.0022, 0.952, 0.129], ["N", "4a", 0.1066, 0.7492, 0.3738], ["N", "4a", 0.1933, 0.3617, 0.1223], ["N", "4a", 0.1949, 0.9421, 0.6246], ["H", "4a", 0.0716, 0.6474, 0.9472], ["H", "4a", 0.0856, 0.6305, 0.8037], ["H", "4a", 0.0864, 0.3719, 0.6634], ["H", "4a", 0.1579, 0.4856, 0.8891], ["H", "4a", 0.2018, 0.315, 0.5526], ["H", "4a", 0.2267, 0.6978, 0.1876], ["S", "4a", 0.0973, 0.1469, 0.8962], ["S", "4a", 0.1242, 0.1657, 0.3592]], "relaxed_in": "r²SCAN+rVV10", "starting_structure": "a measured one from the Crystallography Open Database"}, "values": {"filled_shells": {"Cr 3d": {"electrons_per_atom": 4.5, "centre_eV": -2.17, "lower_mark_eV": -7.1, "upper_mark_eV": -0.3}, "C 2p": {"electrons_per_atom": 2.5, "centre_eV": -6.98, "lower_mark_eV": -9.3, "upper_mark_eV": -5.0}, "N 2p": {"electrons_per_atom": 3.7, "centre_eV": -5.99, "lower_mark_eV": -8.5, "upper_mark_eV": -3.0}, "H 1s": {"electrons_per_atom": 0.6, "centre_eV": -7.81, "lower_mark_eV": -9.7, "upper_mark_eV": -5.2}, "S 3p": {"electrons_per_atom": 4.3, "centre_eV": -3.63, "lower_mark_eV": -7.3, "upper_mark_eV": -1.7}}, "shares_within_0.3_eV_of_the_valence_band_top_percent": {"Cr 3d": 64, "S 3p": 17, "N 2p": 8, "C 2p": 3, "the rest": 8}, "shares_within_0.3_eV_of_the_conduction_band_bottom_percent": {"Cr 3d": 44, "C 2p": 35, "N 2p": 9, "S 3p": 6, "H 1s": 4, "the rest": 3}, "shares_of_the_highest_filled_state_percent": {"Cr 3d": 63, "S 3p": 17, "N 2p": 8, "C 2p": 3, "the rest": 9}, "shares_of_the_lowest_empty_state_percent": {"Cr 3d": 42, "C 2p": 36, "N 2p": 10, "H 1s": 5, "S 3p": 4, "the rest": 3}}, "ground_state": {"method": "r²SCAN+rVV10", "program": "our DFT code", "energy_above_hull_meV_per_atom": 267, "magnetic_order": "antiferromagnetic"}, "notes_on_the_results": {"notes": ["The remaining notes are on the crystal's structure and ground state.", "Its volume ends 8% smaller than in the measured structure from which it began. The calculation leaves out thermal and zero-point expansion."]}, "run_times": {"this_property": ["Our DFT code, r²SCAN+rVV10 single point with density of states (76 atoms, 3×3×3 k-mesh, 245-point k-mesh for the density of states, spin-polarised): 21 min on 16 vCPUs (AMD EPYC)."]}}